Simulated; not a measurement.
{"formula": "V8Ir", "space_group": "I4/mmm", "property": "magnetic moments under pressure", "method": {"name": "r²SCAN, from cells of slightly less and more volume with the shape and atoms relaxed, at 0 K", "program": "dft", "known_error": "In our tests of r²SCAN on three strongly magnetic metals, the net moment's fall with pressure was within 12% of the measured one in two of them, but three times too small in YFe₂, and in 29 crystals whose d ln m/d ln V was 1 or more, another meta-GGA found no magnetic order in half, and typically differed by a factor of two in the rest."}, "notes": ["The values leave out spin–orbit coupling."], "caution": "Some of these results are doubtful; see the notes after them.", "structure": {"cell": {"a": 8.955, "c": 2.972}, "sites": [["V", "8h", 0.331, 0.331, 0], ["V", "8i", 0.3342, 0, 0], ["Ir", "2a", 0, 0, 0]], "relaxed_in": "r²SCAN", "starting_structure": "a calculated one from the Alexandria database"}, "values": {"log_moment_slope_with_log_volume": 15.1, "hydrostatic_bulk_modulus_GPa": 216}, "ground_state": {"method": "r²SCAN", "program": "dft", "energy_above_hull_meV_per_atom": 20, "magnetic_order": "ferromagnetic", "kind_of_order_is_decided_in_this_method": false}, "notes_on_the_results": {"notes": ["With 2% less and more volume (steps of 0.02 in ln V), and the shape and atoms relaxed, in the same magnetic order, the pressure changes by +4.50 and −4.15 GPa, which is a bulk modulus of 216 GPa. Each 1% of volume changes a by 0.34% and c by 0.32%.", "The integral of the spin density's size, which is 0.10 μB per atom, changes by −31.80% when squeezed and by +28.40% when stretched, so d ln m/d ln V is 15.05. The net moment changes by −0.255 and +0.216 μB per formula unit.", "Its elastic constants didn't settle whether the structure is mechanically stable, and these results are for it with its symmetry kept.", "The remaining notes are on the crystal's structure and ground state.", "The magnetic order is undecided, since the lowest states are too close to rank with confidence. DFT often gives a metal weak moments that the real one lacks, so this one's may not be real."]}, "run_times": {"this_property": ["r²SCAN relaxation in a fixed cell, 5 runs (9 atoms, 768 k-points, spin-polarised): from 13 s (1 step) to 27 s (3 steps) on 16 vCPUs (AMD EPYC), summing to 1.7 min."]}}